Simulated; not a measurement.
{"formula": "CrPO4·H2O", "space_group": "C2/c", "property": "relaxed structure and formation energy", "method": {"name": "r²SCAN+U (U = 1 eV on Cr)", "program": "dft", "known_error": "On oxides and halides with a U in our tests, it missed measured formation enthalpies by 0.03 eV per atom and volumes by 1% on average. Its competing phases and elements may have used any of our builds. Put on one zero, their energies agreed within 0.13 meV per atom in nine of ten, but about one magnetic run in fifty ended in another state."}, "notes": ["A learned potential took the relaxation's first steps, and DFT finished it. No distortion of lower symmetry was looked for, except any that an order of spins or orbitals brings, so the crystal may be unstable against one.", "The hull is built from a list of measured and predicted phases of these elements, in the same method. Most of those were relaxed by a learned potential and then loosely by DFT, which in a few left the potential's cell as it was.", "The energies of the metals with a U, and of O₂, F₂ and Cl₂, each have a shift that is fitted to measured formation enthalpies.", "The formation energy leaves out zero-point energy, which matters with so much hydrogen.", "A label such as O1 counts that element's sites, in the structure's order.", "The formation energy is relative to Cr's fitted energy, H₂ molecules, black P (measured enthalpies usually start from red P or else from white P, which lies higher) and O₂'s fitted energy.", "Our list of phases has no other structure of this formula, so none was compared.", "In our tests on oxides, the gap in r²SCAN with a U missed measured ones by 0.5 eV on average, and was about as often too wide as too narrow.", "r²SCAN+U can choose the wrong magnetic order, or give one to a crystal that really has none."], "values": {"formation_energy_eV_per_atom": -2.039, "energy_above_hull_meV_per_atom": 0, "band_gap_eV": 2.46, "gap_is_direct": true, "least_direct_gap_eV": 2.46, "density_g_per_cm3": 3.29, "volume_Å3_per_atom": 9.25, "magnetic_order": "ferromagnetic", "kind_of_order_is_decided_in_this_method": true, "net_moment_μB_per_formula_unit": 3.0, "dimensions_of_bonding": 3, "is_polar": false, "nearest_neighbours_Å": {"H–O": 1.03, "P–O": 1.52, "Cr–O": 1.92}, "neighbours": {"Cr": "6 O (2 at 1.92, 2 at 1.97 and 2 at 2.09 Å) [CrO₆ octahedron, angles 86 to 94°]", "H": "1 O at 1.03 Å, facing 1 O at 1.57 Å (O–H···O 164°)", "P": "4 O (2 at 1.52 and 2 at 1.55 Å)", "O1": "2 H at 1.03 Å (109° apart) and 2 Cr at 2.09 Å (Cr–O–Cr 123°)", "O2": "1 P at 1.52 Å and 1 Cr at 1.92 Å (P–O–Cr 138°)", "O3": "1 P at 1.55 Å and 1 Cr at 1.97 Å (P–O–Cr 127°)"}, "shortest_distances_of_other_pairs_Å": {"Cr–Cr": 3.67}, "lowest_mixture_of_other_formulas": [{"formula": "CrPO4", "space_group": "Imma", "share_of_atoms": 0.518, "formation_energy_eV_per_atom": -2.47, "structure_is_from": "the Materials Project"}, {"formula": "CrHP2O7·7H2O", "space_group": "P-1", "share_of_atoms": 0.395, "formation_energy_eV_per_atom": -1.512, "structure_is_from": "the Materials Project"}, {"formula": "Cr(OH)3", "space_group": "R-3", "share_of_atoms": 0.086, "formation_energy_eV_per_atom": -1.577, "structure_is_by_analogy": true}], "energy_above_that_mixture_meV_per_atom": -25}, "structure": {"cell": {"a": 6.562, "b": 7.768, "c": 7.283, "beta": 116.18}, "sites": [["Cr", "4c", 0.25, 0.25, 0], ["H", "8f", 0.0928, 0.0445, 0.7005], ["P", "4e", 0, 0.4185, 0.25], ["O", "4e", 0, 0.8786, 0.25], ["O", "8f", 0.0212, 0.3086, 0.0864], ["O", "8f", 0.2148, 0.4661, 0.8476]], "relaxed_in": "r²SCAN+U (U = 1 eV on Cr)", "before_relaxation": {"source": "a guess, made by putting other elements into another crystal's structure, and relaxing or resizing it with learned potentials", "space_group": "C2/c", "cell": {"a": 6.503, "b": 7.763, "c": 7.271, "beta": 115.55}, "sites": [["Cr", "4c", 0.25, 0.25, 0], ["H", "8f", 0.0954, 0.0444, 0.7008], ["P", "4e", 0, 0.4201, 0.25], ["O", "4e", 0, 0.8783, 0.25], ["O", "8f", 0.0193, 0.3107, 0.0855], ["O", "8f", 0.2154, 0.4649, 0.8459]]}}, "notes_on_the_results": {"notes": ["Through its 6 O, Cr shares corners with 2 Cr (Cr–O–Cr 123°) and 4 P. Through its 4 O, P shares corners with 4 Cr.", "The relaxed crystal is itself among the listed phases, one built by analogy with a form of MnH₂PO₅.", "Occupations of the d shells' natural orbitals, out of 1 for each spin, with U = 1 eV on Cr: Cr, majority 0.98 × 3, 0.31, 0.26 and minority 0.24, 0.20, 0.10, 0.07 × 2.", "The band gap is direct, at the zone-boundary point k = (0, 1, 0). Both edges of the gap belong to the majority spin. The conduction bands are as low at the zone-boundary point k = (0.5, 0.5, −0.5), to within 0.01 eV. Here k is in the reciprocal axes of the conventional cell."]}, "run_times": {"relaxation_and_ground_state": ["The learned potential PET-OMat, first guess at the structure, which DFT may not use (18 atoms): 8 s on 4 vCPUs (AMD EPYC).", "r²SCAN+U single point, 7 runs (18 atoms): from 5 s (63 k-points, light settings) to 16 s (63 k-points, spin-polarised) on 4 vCPUs, summing to 83 s.", "r²SCAN+U single point, 14 runs (spin-polarised): from 4 s (18 atoms, 63 k-points, light settings) to 2.1 min (72 atoms, 96 k-points) on 16 vCPUs, summing to 5.8 min.", "r²SCAN+U relaxation (18 atoms, 63 k-points, spin-polarised, 7 steps): 13 s on 16 vCPUs (Intel Xeon).", "r²SCAN+U single point with band energies, 3 runs (18 atoms, 384 k-points, spin-polarised): from 12 s (bands at 39 k-points) to 37 s (bands at 30 k-points) on 16 vCPUs, summing to 64 s.", "Together these used 2.0 vCPU-hours."]}}